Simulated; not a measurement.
{"material": "amorphous SiO₂/largely crystalline HfO₂ with an oxide layer of 75% Th and 25% Ba", "family": "dipole layers between amorphous silica and largely crystalline hafnia", "design": {"dopant": "Th", "codopant": "Ba", "share": 25}, "added_cations_1e14_per_cm2": {"Ba": 1.81, "Th": 5.44}, "method": "Learned potentials made this structure. NEP89 quenched the two films, and PET-MAD relaxed them, and then, with every mass set to 25 u, melted the middle of the stack at 5000 K, held it at 3200 K for 4.5 ps, cooled it to 1400 K in 9 ps and then to 100 K, and relaxed it. r²SCAN at 500 eV (PAW, Γ point, dipole correction) then relaxed it for up to 12 steps, towards 0.12 eV/Å. Atoms tagged 0 stayed where the potentials put them, and those tagged 2 moved as one body. The undoped stacks' and crystalline oxides' values were calculated beforehand in the DFT code, with the same PAW files. A threshold shift is the vacuum step of a blank, which is the same stack with a layer of HfO₂, less this stack's.", "check_against_measurements": "This method missed its check: for six elements, differences between mean shifts were 0.32 V off, where 0.25 was allowed and predicting no change gives 0.44. That supports a large change's direction, and not its size. The other quantities are unchecked. No measured shift was compared for Ba. No measured shift was compared for Th.", "limits": "There is no silicon channel, gate metal or fixed charge, and the layer was put at the interface by hand. The potentials have no explicit long-range electrostatics. PET-MAD's energies favour large dipoles more than r²SCAN's do, so it probably exaggerates differences between layers. The slab's free faces can set its gap. The melt's height is fixed by an assumed volume for each oxide, which the added thickness mostly repeats.", "note": "This is one small glass. Its step scatters from glass to glass by 0.6 to 1.2 V, depending on the layer, so only the mean of many is a prediction. A state's shares are as the DFT code divides it among the atoms, and another division would give other shares.", "zero_of_the_shifts": "The blank only adds HfO₂ to HfO₂, which should shift nothing, yet its vacuum step lies 0.26 ± 0.05 V from that of the stack with no layer, for an unknown cause. So the zero of these shifts is unsure by about that much, and those from the blank were mostly more negative than the measured ones.", "threshold_shift_of_all_cells_V": {"mean": -0.793, "standard_error": 0.072, "cells": 128, "mean_from_the_stack_with_no_layer": -0.529}, "r2SCAN": {"vacuum_step_hafnia_less_silica_eV": -1.233, "slab_gap_eV": 3.556, "highest_filled_state_shares": {"O": 0.93, "Si": 0.0, "Hf": 0.02, "Ba": 0.0, "Th": 0.05}, "lowest_empty_state_shares": {"O": 0.41, "Si": 0.0, "Hf": 0.59, "Ba": 0.0, "Th": 0.0}, "threshold_shift_V": -0.597, "largest_force_left_eV_per_angstrom": 0.093, "dopants": {"Ba": {"effective_coordination_number": 5.24, "oxygen_bond_angstrom": 2.744, "share_of_its_oxygens_on_Si": 0.55, "share_of_its_oxygens_on_Hf": 0.36}, "Th": {"effective_coordination_number": 5.86, "oxygen_bond_angstrom": 2.361, "share_of_its_oxygens_on_Si": 0.42, "share_of_its_oxygens_on_Hf": 0.42}}, "Si_O_Si_bridges": 41, "oxygens_on_one_Si": 14, "O_O_bonds": 0}, "structure_from_the_learned_potentials": {"cell_angstrom": [10.5, 10.5, 30.0], "elements": "O O Si O O Si O O O O Si Si O Si O O Si Si Si O Si O O O Si Si O O O O Si Si O O O O Si O O O O O Si O Si Si O Si O O O O Si O O O O O O O O Si O Si Si Si O O Si O O O O O Hf O O O O O O Hf Hf Hf Hf O Hf Hf O O O O O O O Hf O Hf O O O O O O Hf O Hf Hf O O Hf O Hf O O O O O Hf Hf Hf O O Hf O O O Hf O O O Hf Hf O O Hf O O O O Hf Hf O O O O O Ba O O O O Th Th Ba O Th Th O O O Th O Th O O", "tags": "1001110011011110011100101001010001101000000101000011000101100111111101012112212121111221111122222121122112221122212211111111222211122122121122221111111111111111111111", "positions_angstrom": [[0.098, 7.166, 13.088], [4.109, 6.675, 7.548], [1.584, 4.051, 8.071], [3.324, 0.79, 18.932], [3.007, 8.202, 18.816], [0.433, 5.602, 12.59], [2.352, 7.379, 5.794], [8.678, 5.124, 7.688], [2.632, 1.706, 9.953], [8.827, 3.482, 9.784], [1.629, 8.667, 6.515], [1.795, 8.051, 17.66], [2.889, 7.148, 9.979], [1.993, 8.465, 9.711], [6.936, 0.146, 12.362], [1.655, 8.47, 8.141], [7.398, 9.168, 8.604], [3.235, 6.572, 11.442], [8.265, 10.191, 11.497], [1.935, 4.183, 9.674], [3.836, 0.393, 6.372], [2.869, 3.189, 7.603], [1.893, 5.807, 11.894], [0.127, 3.354, 7.906], [3.902, 7.429, 14.041], [7.943, 5.652, 6.324], [7.91, 9.407, 5.504], [8.932, 8.857, 12.242], [6.96, 10.434, 7.684], [1.964, 1.905, 14.327], [5.672, 6.67, 7.967], [6.789, 10.482, 6.063], [5.194, 10.15, 5.822], [2.956, 9.703, 9.984], [4.319, 0.095, 13.255], [5.534, 3.272, 6.729], [0.102, 8.63, 12.282], [0.074, 8.82, 6.027], [6.182, 8.06, 8.663], [6.534, 6.389, 6.636], [7.602, 4.289, 5.451], [2.514, 9.981, 6.121], [3.943, 3.288, 6.373], [4.975, 0.669, 10.632], [9.007, 8.393, 6.23], [5.366, 0.759, 12.245], [3.984, 0.674, 7.978], [2.973, 6.073, 6.542], [8.116, 2.613, 7.354], [3.692, 1.853, 5.619], [9.6, 5.36, 11.557], [0.545, 4.334, 13.562], [9.042, 3.619, 8.202], [3.614, 4.779, 5.719], [7.008, 1.477, 5.418], [3.72, 7.747, 12.423], [8.846, 6.849, 5.677], [4.599, 5.668, 11.324], [6.959, 4.678, 11.175], [8.65, 8.45, 7.828], [5.913, 5.393, 8.935], [3.713, 0.553, 9.592], [8.658, 3.122, 12.432], [8.535, 4.147, 11.222], [2.987, 3.202, 10.464], [5.53, 4.758, 10.361], [0.735, 8.477, 10.767], [4.581, 3.474, 10.11], [7.038, 2.917, 6.188], [7.733, 9.637, 10.075], [1.665, 5.462, 7.293], [5.577, 2.29, 12.82], [0.251, 6.044, 24.575], [6.601, 2.737, 20.8], [9.997, 6.092, 19.137], [7.891, 7.785, 22.566], [5.17, 0.79, 22.762], [7.175, 2.588, 16.742], [7.935, 2.533, 24.521], [3.62, 9.492, 20.908], [0.245, 2.544, 24.58], [3.731, 2.37, 17.596], [4.742, 9.591, 19.06], [1.97, 8.029, 20.572], [2.162, 4.219, 20.556], [0.244, 9.546, 24.582], [6.643, 4.284, 24.148], [7.285, 7.46, 20.239], [7.457, 9.861, 16.508], [8.491, 0.722, 19.561], [2.784, 8.29, 14.762], [1.521, 9.34, 16.78], [7.891, 4.282, 22.563], [7.935, 9.53, 24.527], [5.17, 4.289, 22.758], [1.393, 7.795, 24.152], [10.42, 0.792, 22.764], [2.149, 0.837, 20.546], [2.641, 7.801, 22.566], [3.805, 2.756, 20.934], [9.639, 1.258, 17.008], [7.891, 0.781, 22.568], [5.17, 7.793, 22.76], [9.074, 6.382, 20.883], [3.684, 5.463, 17.464], [10.418, 7.794, 22.766], [4.055, 2.54, 23.047], [6.641, 7.785, 24.151], [3.318, 4.058, 16.207], [1.972, 1.816, 16.952], [1.391, 0.794, 24.156], [7.94, 6.029, 24.521], [9.306, 2.539, 23.05], [5.186, 4.056, 18.38], [5.494, 2.538, 24.575], [2.686, 9.546, 24.526], [1.097, 2.492, 20.606], [9.671, 1.593, 14.418], [5.362, 4.196, 20.399], [7.78, 0.951, 17.667], [6.166, 8.213, 16.489], [4.564, 9.506, 16.932], [4.487, 1.788, 15.822], [6.924, 0.812, 20.637], [2.642, 4.292, 22.562], [2.691, 6.044, 24.516], [2.689, 2.548, 24.524], [9.308, 6.038, 23.049], [0.519, 7.805, 18.688], [3.837, 5.81, 14.117], [8.204, 6.73, 18.517], [9.304, 9.541, 23.053], [6.64, 0.784, 24.153], [6.355, 9.354, 20.716], [5.498, 6.038, 24.572], [4.058, 6.041, 23.044], [6.339, 5.896, 20.605], [10.42, 4.289, 22.764], [1.188, 6.017, 20.433], [5.376, 6.287, 16.843], [1.396, 4.292, 24.15], [4.054, 9.542, 23.051], [5.493, 9.538, 24.579], [2.641, 0.798, 22.569], [3.793, 5.606, 20.859], [0.716, 9.852, 13.134], [5.367, 7.986, 14.549], [9.799, 9.37, 15.502], [8.811, 4.1, 15.332], [2.654, 4.05, 18.641], [5.933, 0.75, 18.806], [6.077, 8.148, 18.577], [3.914, 3.56, 14.074], [0.469, 1.874, 12.681], [7.192, 6.612, 13.312], [7.731, 7.037, 15.741], [7.479, 2.5, 14.351], [0.216, 2.961, 16.206], [6.21, 4.278, 14.652], [2.702, 3.164, 12.037], [9.79, 4.538, 17.896], [3.135, 10.43, 15.245], [2.116, 6.608, 17.018], [7.428, 4.999, 16.853], [0.983, 9.7, 20.682], [9.436, 0.755, 11.388]]}, "structure_after_r2SCAN": {"cell_angstrom": [10.5, 10.5, 30.0], "elements": "O O Si O O Si O O O O Si Si O Si O O Si Si Si O Si O O O Si Si O O O O Si Si O O O O Si O O O O O Si O Si Si O Si O O O O Si O O O O O O O O Si O Si Si Si O O Si O O O O O Hf O O O O O O Hf Hf Hf Hf O Hf Hf O O O O O O O Hf O Hf O O O O O O Hf O Hf Hf O O Hf O Hf O O O O O Hf Hf Hf O O Hf O O O Hf O O O Hf Hf O O Hf O O O O Hf Hf O O O O O Ba O O O O Th Th Ba O Th Th O O O Th O Th O O", "tags": "1001110011011110011100101001010001101000000101000011000101100111111101012112212121111221111122222121122112221122212211111111222211122122121122221111111111111111111111", "positions_angstrom": [[0.097, 7.224, 13.075], [4.109, 6.675, 7.548], [1.584, 4.051, 8.071], [2.962, 0.864, 18.889], [2.664, 8.262, 18.701], [0.384, 5.654, 12.6], [2.352, 7.379, 5.794], [8.678, 5.124, 7.688], [2.619, 1.691, 9.937], [8.817, 3.521, 9.785], [1.629, 8.667, 6.515], [1.491, 8.102, 17.515], [2.85, 7.122, 9.945], [1.988, 8.465, 9.712], [6.906, 0.149, 12.364], [1.655, 8.47, 8.141], [7.398, 9.168, 8.604], [3.176, 6.554, 11.413], [8.238, 10.211, 11.488], [1.922, 4.181, 9.664], [3.836, 0.393, 6.372], [2.869, 3.189, 7.603], [1.824, 5.808, 11.851], [0.127, 3.354, 7.906], [3.718, 7.458, 13.993], [7.943, 5.652, 6.324], [7.91, 9.407, 5.504], [8.924, 8.906, 12.259], [6.96, 10.434, 7.684], [1.926, 1.95, 14.225], [5.672, 6.67, 7.967], [6.789, 10.482, 6.063], [5.194, 10.15, 5.822], [2.978, 9.687, 9.979], [4.259, 0.119, 13.194], [5.534, 3.272, 6.729], [0.099, 8.681, 12.281], [0.074, 8.82, 6.027], [6.182, 8.06, 8.663], [6.534, 6.389, 6.636], [7.602, 4.289, 5.451], [2.514, 9.981, 6.121], [3.943, 3.288, 6.373], [4.986, 0.687, 10.599], [9.007, 8.393, 6.23], [5.337, 0.777, 12.218], [3.984, 0.674, 7.978], [2.973, 6.073, 6.542], [8.116, 2.613, 7.354], [3.692, 1.853, 5.619], [9.556, 5.405, 11.559], [0.49, 4.402, 13.589], [9.042, 3.619, 8.202], [3.614, 4.779, 5.719], [7.008, 1.477, 5.418], [3.656, 7.756, 12.362], [8.846, 6.849, 5.677], [4.555, 5.659, 11.304], [6.922, 4.696, 11.172], [8.65, 8.45, 7.828], [5.913, 5.393, 8.935], [3.712, 0.544, 9.587], [8.62, 3.144, 12.404], [8.503, 4.192, 11.217], [2.976, 3.191, 10.434], [5.498, 4.753, 10.349], [0.726, 8.522, 10.761], [4.564, 3.465, 10.07], [7.038, 2.917, 6.188], [7.712, 9.614, 10.083], [1.665, 5.462, 7.293], [5.546, 2.309, 12.775], [-0.272, 6.155, 24.47], [6.118, 2.844, 20.771], [9.59, 6.238, 19.059], [7.369, 7.896, 22.461], [4.648, 0.9, 22.656], [6.901, 2.683, 16.704], [7.413, 2.644, 24.415], [3.158, 9.576, 20.815], [-0.277, 2.655, 24.475], [3.516, 2.389, 17.538], [4.342, 9.681, 18.963], [1.56, 8.135, 20.433], [1.696, 4.316, 20.412], [-0.279, 9.657, 24.476], [6.121, 4.395, 24.042], [6.857, 7.571, 20.14], [7.197, 9.933, 16.485], [8.079, 0.848, 19.553], [2.544, 8.291, 14.64], [1.253, 9.394, 16.629], [7.369, 4.393, 22.457], [7.413, 9.641, 24.421], [4.648, 4.4, 22.652], [0.871, 7.906, 24.047], [9.898, 0.903, 22.659], [1.695, 0.937, 20.42], [2.118, 7.912, 22.46], [3.315, 2.873, 20.84], [9.34, 1.393, 16.972], [7.368, 0.892, 22.463], [4.648, 7.904, 22.654], [8.612, 6.498, 20.796], [3.364, 5.497, 17.347], [9.896, 7.905, 22.66], [3.533, 2.651, 22.942], [6.119, 7.896, 24.046], [3.004, 4.074, 16.111], [1.754, 1.808, 16.862], [0.869, 0.905, 24.05], [7.418, 6.14, 24.416], [8.784, 2.65, 22.944], [4.755, 4.067, 18.331], [4.972, 2.649, 24.47], [2.164, 9.657, 24.42], [0.637, 2.589, 20.459], [9.62, 1.656, 14.384], [4.903, 4.304, 20.338], [7.506, 1.047, 17.618], [5.912, 8.272, 16.464], [4.264, 9.562, 16.85], [4.284, 1.834, 15.785], [6.446, 0.937, 20.523], [2.119, 4.403, 22.456], [2.169, 6.155, 24.411], [2.166, 2.658, 24.418], [8.786, 6.149, 22.944], [0.191, 7.882, 18.519], [3.726, 5.843, 14.078], [7.836, 6.905, 18.407], [8.782, 9.652, 22.947], [6.118, 0.895, 24.047], [5.882, 9.487, 20.62], [4.975, 6.149, 24.466], [3.536, 6.152, 22.938], [5.893, 6.0, 20.425], [9.898, 4.4, 22.658], [0.746, 6.135, 20.367], [5.095, 6.331, 16.826], [0.874, 4.403, 24.045], [3.532, 9.653, 22.945], [4.971, 9.648, 24.473], [2.119, 0.909, 22.463], [3.333, 5.708, 20.764], [0.696, 9.935, 13.106], [5.14, 8.077, 14.542], [9.522, 9.48, 15.415], [8.677, 4.114, 15.324], [2.226, 4.139, 18.51], [5.524, 0.897, 18.665], [5.704, 8.255, 18.517], [3.802, 3.553, 14.047], [0.417, 1.927, 12.635], [6.891, 6.693, 13.231], [7.456, 7.085, 15.656], [7.428, 2.546, 14.318], [0.089, 3.073, 16.22], [6.112, 4.335, 14.592], [2.67, 3.195, 11.995], [9.454, 4.655, 17.897], [2.928, 10.44, 15.127], [1.823, 6.664, 16.87], [7.164, 5.064, 16.75], [0.543, 9.793, 20.523], [9.379, 0.795, 11.335]]}, "run_times": ["melt and quench of 2 cells with the learned potential PET-MAD, 64 runs (166 atoms): 2,287 to 4,981 s each on 4 vCPUs (AMD EPYC, Intel Xeon).", "r²SCAN relaxation, 128 runs (166 atoms): 161 to 1,592 s each on 16 vCPUs (AMD EPYC, Intel Xeon).", "HSE06 single point, 4 runs (166 atoms): 442 to 631 s each on 16 vCPUs (AMD EPYC)."]}